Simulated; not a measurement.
{"formula": "TiAu6In2", "space_group": "C2/m", "property": "orbital make-up of the electronic states", "method": {"name": "r²SCAN, with Löwdin's projections of the states", "program": "our DFT code", "known_error": "In our tests on 61 crystals, our DFT code and VASP agreed within 0.05 eV on a centre and 1 point on a share nine times in ten, but another choice of orbitals often changes a share by 10 to 60% of itself, and typically moves a centre by 0.1 eV, or by 0.3 for an early metal's d and 0.7 for a metal's p."}, "notes": ["Our DFT code projects the states on free atoms' orbitals, made orthogonal by Löwdin's method, and our own script averages over energy, so counts and shares are approximate.", "A shell's centre is the mean energy of the middle 80% of its filled states, over all its element's atoms, and its marks are the means around their 10% and 90% points. Its count includes its share of the bonds, so a formally empty shell has one too.", "Energies are from the Fermi level, and states are counted down to −12 eV, or −17 for Ti 3d, In 5s and In 5p. A shell may have gaps between its marks, so its centre is a mean and needn't be a level. Weight in a distant band can pull a mark far out, and the centre too.", "Densities of states are of both spins, and are converged to about 5%, except beside narrow peaks and in dips. Those at the Fermi level are averaged over about 0.1 eV, so beside a steep edge they take in its tail.", "The rest of the states lies in shells that aren't named, such as most elements' outer s, or in no orbital, as between the atoms. Most metals' empty p shells aren't projected on, so their neighbours' counts and shares take in part of that weight.", "These states are calculated without spin–orbit coupling, which would split Au 5d and In 5p."], "caution": "The crystal's structure or ground state is in some doubt; see the notes after the results.", "values": {"filled_shells": {"Ti 3d": {"electrons_per_atom": 2.8, "centre_eV": -2.15, "lower_mark_eV": -6.1, "upper_mark_eV": -0.3}, "Au 5d": {"electrons_per_atom": 9.7, "centre_eV": -4.97, "lower_mark_eV": -6.5, "upper_mark_eV": -3.3}, "In 5s": {"electrons_per_atom": 1.3, "centre_eV": -6.39, "lower_mark_eV": -9.3, "upper_mark_eV": -1.2}, "In 5p": {"electrons_per_atom": 2.5, "centre_eV": -4.16, "lower_mark_eV": -7.6, "upper_mark_eV": -0.8}}, "states_at_the_fermi_level_per_eV_per_atom": 0.4, "mean_states_per_eV_per_atom_in_ranges_from_the_fermi_level": {"−1.5 to 0 eV": 0.36, "−0.3 to 0 eV": 0.35, "0 to 0.3 eV": 0.44, "0 to 1.5 eV": 0.67}, "shares_at_the_fermi_level_percent": {"Ti 3d": 37, "In 5p": 17, "Au 5d": 15, "In 5s": 6, "the rest": 25}, "states_at_the_fermi_level_per_eV_per_atom_of_its_element": {"Ti 3d": 1.32, "Au 5d": 0.09, "In 5s": 0.11, "In 5p": 0.32}}, "structure": {"cell": {"a": 4.982, "b": 15.602, "c": 4.928, "beta": 119.87}, "sites": [["Ti", "2a", 0, 0, 0], ["Au", "4i", 0.3326, 0, 0.6663], ["Au", "8j", 0.1747, 0.3386, 0.8369], ["In", "4h", 0, 0.1637, 0.5]], "relaxed_in": "r²SCAN", "starting_structure": "a calculated one from the Alexandria database"}, "ground_state": {"method": "r²SCAN", "program": "our DFT code", "energy_above_hull_meV_per_atom": 74, "magnetic_order": "none"}, "notes_on_the_results": {"notes": ["Within 1.5 eV of the Fermi level the density of states, per eV and atom and averaged over about 0.1 eV, is highest (1.24) at +0.80 eV. It stays above half of that from +0.38 to +1.08 eV. Within 1.5 eV of the Fermi level it is lowest (0.32) at −1.15 eV.", "The remaining notes are on the crystal's structure and ground state.", "In the search of magnetic orders, one start in a larger cell ended lower, in a structure of lower symmetry."]}, "run_times": {"this_property": ["Our DFT code, r²SCAN single point with density of states (9 atoms, 9×9×9 k-mesh, 16×16×16 k-mesh for the density of states): 2.1 min on 16 vCPUs (Intel Xeon)."]}}